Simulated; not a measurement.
{"formula": "Zr5Si3", "space_group": "P6_3/mcm", "property": "relaxed structure and ground state", "method": {"name": "MS2", "program": "VASP 6.6.1", "in_general": "The crystal is relaxed with density functional theory in VASP, a plane-wave PAW code, using MS2, a meta-GGA functional, with spin. DFT starts from a learned potential's guess (PET-MAD or PET-OMat) where that lies near the starting structure, and from the starting structure too where the guess goes far. A few collinear magnetic orders are tried wherever a moment survives, and the relaxation keeps the starting symmetry unless such an order lowers it. All this is at 0 K, for perfectly ordered crystals, without zero-point energy, spin–orbit coupling, a Hubbard U or long-range dispersion forces. VASP gives the energies, forces and stresses, and our own optimiser moves the atoms and the cell, with the stress corrected for the finite cutoff. In our tests, runs on one structure settled in states up to 0.17 eV per atom apart, and volumes were up to 8% too small."}, "values": {"volume_Å3_per_atom": 19.1, "density_g_per_cm3": 5.87, "formation_energy_eV_per_atom": -0.817, "band_gap_eV": 0.0, "magnetic_order": "none"}, "structure": {"cell": {"a": 7.974, "c": 5.55}, "sites": [["Zr", "4d", "1/3", "2/3", 0], ["Zr", "6g", 0.2529, 0, 0.25], ["Si", "6g", 0.6097, 0, 0.25]], "relaxed_in": "MS2", "starting_structure": "a measured one from the Crystallography Open Database", "before_relaxation": {"space_group": "P6_3/mcm", "cell": {"a": 7.886, "c": 5.558}, "sites": [["Zr", "4d", "1/3", "2/3", 0], ["Zr", "6g", 0.25, 0, 0.25], ["Si", "6g", 0.61, 0, 0.25]]}}, "measured": ["Measured at an unlisted temperature: a = 7.886 Å and c = 5.558 Å (Monatshefte für Chemie 84, 677, 1953; COD 1540890). The relaxed volume is 2.1% larger. In the measured cell, the relaxed fractional coordinates put every atom within 0.03 Å of its measured place."], "notes_on_the_results": {"notes": ["Relaxed Zr₅Si₃: space group P6_3/mcm, 16 atoms in the primitive cell, 19.10 Å³ per atom, 5.87 g/cm³", "Neighbours: Zr1 has 8 Zr (2 at 2.77 and 6 at 3.33 Å) and 6 Si at 2.83 Å. Zr2 has 5 Si (2 at 2.73, 1 at 2.85 and 2 at 2.98 Å) and 10 Zr (4 at 3.33, 4 at 3.43 and 2 at 3.49 Å). Si has 9 Zr at 2.73 to 2.98 Å. The shortest Si–Si distance is 3.28 Å.", "Formation energy: −0.817 eV per atom, from hcp Zr (space group P6_3/mmc) and Si (space group Fd-3m).", "Magnetism: no moments. No lower state came from starting with parallel spins.", "Band gap (MS2): none, so it is a metal. The density of states at the Fermi level, averaged over about 0.1 eV, is 0.41 per eV per atom."]}, "run_times": {"this_calculation": ["VASP, MS2 single point, 4 runs (16 atoms): from 3.3 min (96 k-points, light settings) to 9.6 min (96 k-points, spin-polarised, light settings) on 4 vCPUs (Intel Xeon), summing to 26 min.", "The learned potential PET-OMat, finite-difference Hessian to precondition DFT's relaxation, 2 runs (16 atoms): 10 s each on 4 vCPUs.", "VASP, MS2 relaxation, 2 runs (16 atoms, 3 steps): 4.8 min (175 k-points) and 6.0 min (96 k-points) on 16 vCPUs.", "VASP, MS2 single point with band energies (16 atoms, 175 k-points, bands at 68 k-points): 8.3 min on 16 vCPUs (AMD EPYC).", "Together these used 6.8 vCPU-hours."]}}